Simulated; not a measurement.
{"formula": "LaAg3P2S8", "space_group": "C2/c", "property": "point defect", "of": {"defect": "interstitial H"}, "method": {"name": "DD-RSH-CAM supercell at one k-point, with the atoms held where r²SCAN left them after a search in PBEsol, and corrected for its size", "program": "VASP 6.6.1, with our DFT code for the band gap and the permittivities, and pydefect 0.10.1 for the correction"}, "notes": ["Charges from +1 to −1 were calculated, in a supercell of 56 atoms whose images lie 9.5 Å apart. There, at one mean-value k-point, away from Γ, VASP relaxed twelve defect structures with PBEsol, and then, with r²SCAN, the best at each charge that the defect held. A relaxation stops, often at its first step in the second functional, once it is predicted to gain under 4 meV more in the first or 8 meV in the second, and that gain is counted. One that runs out of steps may have up to 50 meV left. The size correction (after Kumagai and Oba) uses a static permittivity of 7.1 to 12.4 by axis.", "VASP then ran DD-RSH-CAM on four of the defect's structures and on the perfect cell, with the atoms held. Those are the states that were stable in r²SCAN or might become so, and the hybrid hasn't tested any other charge. The valence-band top is the perfect cell's highest level, moved by r²SCAN's step from its k-point to the true top, and the gap of 3.7 eV is DD-RSH-CAM's by our DFT code. DD-RSH-CAM's share of exact exchange falls from 100% at short range to 18% at long range, which is the inverse of the crystal's electronic permittivity, and is half way between at 0.4 Å.", "Only its likeliest places were calculated, so a lower one may have been missed. Only the nearest neighbours are listed, so longer bonds may be left out.", "The remaining notes are on the crystal's structure and ground state.", "r²SCAN puts Cu's and Ag's filled d levels too high, so such a compound's gap is typically 0.6 to 1.1 eV too narrow, and can close."], "structure": {"cell": {"a": 16.995, "b": 9.477, "c": 9.63, "beta": 123.26}, "sites": [["Ag", "4e", 0, 0.0688, 0.25], ["Ag", "8f", 0.1488, 0.1105, 0.7663], ["La", "4e", 0, 0.4631, 0.25], ["P", "8f", 0.1003, 0.2504, 0.0679], ["S", "8f", 0.0402, 0.3131, 0.5756], ["S", "8f", 0.1256, 0.0516, 0.0173], ["S", "8f", 0.1391, 0.2494, 0.3094], ["S", "8f", 0.172, 0.3988, 0.0269]], "relaxed_in": "r²SCAN", "starting_structure": "a guess, made by putting other elements into another crystal's structure, and relaxing or resizing it with learned potentials"}, "values": {"host_band_gap_eV": 3.66, "stable_charges": [1, -1], "transition_levels": [{"charges": "+1/-1", "above_valence_band_eV": 2.34, "below_conduction_band_eV": 1.32}]}, "ground_state": {"method": "r²SCAN", "program": "our DFT code", "energy_above_hull_meV_per_atom": 12, "magnetic_order": "none"}, "notes_on_the_results": {"notes": ["As the Fermi level rises through the gap, the defect's charge goes from +1 to −1. (+1/−1) lies 2.34 eV above the valence-band top and 1.32 eV below the conduction-band bottom. It takes more than one electron at once (negative U), and there the charge 0 lies 0.36 eV higher.", "Counting from the valence-band top, the study from r²SCAN's energies, in HSE06's gap of 3.0 eV, has (+1/−1) at 1.75 eV. That puts (+1/−1) 1.29 eV below HSE06's conduction-band bottom.", "At a charge of +1, it has 1 S at 1.34 Å. At a charge of −1, it has 1 S at 1.35 Å, and one S atom has moved 1.3 Å off its site.", "Much of the conduction-band bottom lies on La, whose 4f levels r²SCAN misplaces, so the defect's levels are less sure than usual. In r²SCAN the lowest state at a charge of −1 came from the proton's own structure, and lies 0.14 eV below the best from the other starting structures. From +1 to that state the H stays bonded to S, and one P–S bond lengthens from 2.18 to 3.36 Å."], "on_the_method": {"known_error": "This sort of defect wasn't checked systematically, but donors' levels deeper than 0.1 eV were 0.4 eV from measured ones on average, and anion vacancies' 0.2 eV."}}, "run_times": {"this_property": ["Our DFT code, r²SCAN DFPT permittivity and Born charges with their ground state (28 atoms, 3×3×3 k-mesh, further k-points of its own for the field's response): 88 s on 16 vCPUs (Intel Xeon).", "Our DFT code, RPA@r²SCAN dielectric matrix at one q-point with its ground state (28 atoms, 1 k-point, 2,705 empty bands, 100 eV screening cutoff): 2.7 min on 16 vCPUs (Intel Xeon).", "Our DFT code, DD-RSH-CAM single point (28 atoms, 16 k-points): 2.9 min on 32 vCPUs (Intel Xeon).", "Our DFT code, DD-RSH-CAM's screened stand-in single point with band energies (28 atoms, 16 k-points, bands at 4 k-points): 2.6 min on 32 vCPUs (AMD EPYC).", "Our DFT code, r²SCAN single point (28 atoms, 16 k-points): 10 s on 4 vCPUs (AMD EPYC).", "Our DFT code, HSE06 single point with band energies (28 atoms, 16 k-points, bands at 4 k-points): 3.6 min on 32 vCPUs (Intel Xeon).", "Our DFT code, r²SCAN single point with band energies (28 atoms, 3×3×3 k-mesh, bands at 4 k-points): 15 s on 16 vCPUs (Intel Xeon).", "Our DFT code, r²SCAN DFPT Γ-point phonons, permittivity and Born charges with their ground state (28 atoms, 3×3×3 k-mesh, further k-points of its own for the field's response): 4.0 min on 16 vCPUs (Intel Xeon).", "pydefect, finite-size charge corrections, 16 runs: 2 to 3 s each on 4 vCPUs (AMD EPYC), summing to 43 s.", "Its runs, timed or not, include those on the perfect crystal, and the semilocal search for the defect's structures."]}}